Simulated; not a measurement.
{"step": "Ni(Me-amd)2* → Ni(Me-amd)* + Me-amd*", "abbreviations": {"Me-amd": "N,N'-dimethylacetamidinate, C4H9N2"}, "face": "Ni(111)", "about": "Part of a network of reactions for the thermal atomic layer deposition of Ni on itself. The slab was cut from the crystal at rev-vdW-DF2's lattice (a = 3.497 Å), and is 6.1 Å thick, with its lowest 50% of atoms held. It's a magnet in rev-vdW-DF2, with up to 0.7 μB on an atom, and the learned potentials that proposed its structures take no spin. In rev-vdW-DF2's tests of this slab with Cl, CO and an adatom, a finer k-mesh than the energies' moved an energy of adsorption by up to 0.01 eV (0.8%), a wider cell (where the site was the same) by 0.007 eV (0.4%), and more held layers by 0.01 eV (0.6%), where the percentages are of those energies' mean size. r²SCAN+rVV10 makes the clean slab a stronger magnet than rev-vdW-DF2 does (0.81 μB an atom against 0.65), and can stand apart on it: counted from CH₄ and H₂, it puts a C atom 0.48 eV higher, against at most 0.13 on the pure metals without spin.", "method": "Plane-wave PAW DFT in our DFT code. rev-vdW-DF2 made the structures and vibrations, from starts that learned potentials proposed, and r²SCAN+rVV10, optB88-vdW and RPBE are single points on those structures. optB88-vdW is close kin to rev-vdW-DF2, so their agreement shows little, and RPBE has no dispersion, so it binds large fragments too weakly. A star marks what is adsorbed. Each fragment is alone in its cell on a clean face, where a film that grows is crowded and rough. Energies are electronic, with no zero-point energy unless they say so. The slab is Ni100, with its lowest 50 atoms held, in a cell of 1.32 nm² by 25 Å, with a dipole correction. Its k-mesh is 2×2 shifted for structures and 2×2 shifted for energies, which are extrapolated from a Gaussian smearing of 0.2 eV. Each energy had a search for lower electronic states. rev-vdW-DF2's also tested for a magnet, and the other methods have spin only where it found one. Wavenumbers are with the slab held still, so by the reduced mass the stretch of a bond to one of its atoms is too low, by up to about half where that atom is much the lighter. Reactants and products are each at their lowest found, and apart, from runs that aren't among those timed here. For a metal complex that any cycle doses, a whole silane, H2, O2, O3 and N2O, that is only among the forms in which it lands from the gas. Free molecules and solids were relaxed in rev-vdW-DF2 too, in cells and meshes of their own, and each method has one cutoff for them and the slab. Atoms count as bonded within 1.22 times the sum of their covalent radii plus 0.1 Å, and hollows of different stacking aren't told apart.", "search": "The learned potential PET-MAD began 32 scans, and refined the lowest, which it also tried at 24 other places. Another learned potential climbed from 32 copies of the lowest tops. DFT tried 3 of the lowest paths, and a lower one may exist. Moves between sites and conformers are taken to be faster than the step. One calculator jumped between all these structures, which is the likely cause of any warning on its trajectory's energy.", "known_errors": ["Against 15 barriers of small molecules on Ru, Rh, Ir and NiAl, derived from measurements (three are those of functionals that match molecular beams, one of them RPBE), the mean absolute error was 0.41 eV (46% of the mean size) in rev-vdW-DF2, 0.50 (55%) in r²SCAN+rVV10, 0.35 (39%) in optB88-vdW and 0.16 (18%) in RPBE. On average rev-vdW-DF2 put the 7 from the gas 0.56 eV (77%) too low, the 5 splittings on the surface 0.29 eV (31%) too low and the 3 recombinations 0.28 eV (22%) too high. In rev-vdW-DF2, 29 differences between them of over 0.2 eV (0.87 on average) were 58% off, and 86% had the right sign. So rev-vdW-DF2 missed our pass mark (0.2 eV and 25%, with differences under 50% off and 85% right in sign). RPBE met it. Trends between faces are barely tested. No measured case had a halogen, a precursor or a large ligand, or was on Mo or a silicide.", "In all 26 whole reactions that were checked against tabulated enthalpies (of metal halides, carbonyls and RuO₄), all four methods put the way from the gaseous precursor to the film too far uphill, by a mean 1.6 to 1.9 eV a molecule (47% to 57% of the mean size). Their spread doesn't show this error, and how it's shared among the steps is unknown.", "A random 162 steps were searched again on PET-MAD alone, about three times as hard and from another seed. In rev-vdW-DF2 its top was over 0.1 eV lower (about 14% of a typical barrier) in 24, and that much higher in 11. Only 10 of the lower ones were converged saddles that lead to the products, and those were at most 0.5 eV lower.", "As a test of the program alone, VASP made r²SCAN+rVV10 single points on the same structures for 1099 steps of smaller fragments without spin. Its barriers differed from our DFT code's by a mean 0.004 eV (0.6% of their mean size), and by at most 0.03."], "outcome": "The top is a saddle that was converged on DFT's forces, with a negative curvature along its mode. DFT relaxations from its two sides gave the structures before and after it. Those could stop at 0.05 eV/Å, so either may be a shelf and no true minimum.", "top_above_the_reactants_eV": {"rev-vdW-DF2": 0.94, "r²SCAN+rVV10": 0.78, "optB88-vdW": 0.85, "RPBE": 0.32, "range": "0.62 eV, 86% of their mean size (0.16 eV without RPBE)"}, "top_above_the_free_molecule_eV": {"rev-vdW-DF2": -2.42, "r²SCAN+rVV10": -3.03, "optB88-vdW": -2.52, "RPBE": 0.61, "range": "3.64 eV, 170% of their mean size (0.61 eV without RPBE)", "signs": "differ, but only by RPBE's"}, "reaction_energy_eV": {"rev-vdW-DF2": 0.27, "r²SCAN+rVV10": 0.03, "optB88-vdW": 0.16, "RPBE": -0.67, "range": "0.94 eV, 333% of their mean size (0.24 eV without RPBE)", "signs": "differ, but only by RPBE's"}, "rates": {"about": "By transition-state theory, at kT/h over the highest in free energy of the top and the two sides, with no tunnelling, diffusion or count of equivalent paths. Where two fragments meet, a constant is per site, and is to be multiplied by both coverages. The adsorbate's atoms vibrate harmonically on a rigid slab, with imaginary modes and those under 50 cm⁻¹ raised to that, which understates the entropy of what is loosely bound.", "°C": [200, 300, 400], "forward": {"rev-vdW-DF2_zero_point_change_to_the_top_eV": -0.06, "rev-vdW-DF2_prefactor_over_the_top_at_300_°C_per_s": "1.1e+15", "log10_rate_constant_per_s": {"rev-vdW-DF2": [5.5, 7.3, 8.5], "r²SCAN+rVV10": [7.2, 8.7, 9.7], "optB88-vdW": [6.5, 8.1, 9.2], "RPBE": [12.1, 12.7, 13.1], "range": [6.6, 5.4, 4.6], "range_without_RPBE": [1.7, 1.4, 1.2]}}, "backward": {"rev-vdW-DF2_zero_point_change_to_the_top_eV": -0.06, "rev-vdW-DF2_prefactor_over_the_top_at_300_°C_per_s": "1.5e+12", "log10_rate_constant_per_s": {"rev-vdW-DF2": [5.6, 6.8, 7.6], "r²SCAN+rVV10": [4.8, 6.1, 7.0], "optB88-vdW": [5.4, 6.6, 7.4], "RPBE": [2.2, 4.0, 5.2], "range": [3.4, 2.8, 2.4], "range_without_RPBE": [0.8, 0.7, 0.6]}}, "from_the_gas": {"about": "Of an ideal gas that is trapped at every collision, and then either leaves or takes this step, on 15 sites a nm².", "collisions_per_site_and_s_at_10_Pa": [5300.0, 4800.0, 4500.0], "log10_chance_per_collision": {"rev-vdW-DF2": [0.0, 0.0, 0.0], "r²SCAN+rVV10": [0.0, 0.0, 0.0], "optB88-vdW": [0.0, 0.0, 0.0], "RPBE": [-15.6, -14.4, -13.6], "range": [15.6, 14.4, 13.6], "range_without_RPBE": [0.0, 0.0, 0.0]}}}, "in_rev-vdW-DF2": {"apart": {"Ni(Me-amd)2*": "Ni to 2 Ni; N to 1 Ni (×4); C to 1 Ni (×2)", "Ni(Me-amd)*": "Ni to 4 Ni; N to 1 Ni (×2)", "Me-amd*": "N to 1 Ni; N to 2 Ni"}, "along_the_path": {"before": {"eV_against_the_top_on_the_structures_mesh": -0.26, "parting_Ni1–N27_Å": 2.04, "bonded": "Ni to 3 Ni; N to 1 Ni (×4); C to 1 Ni"}, "top": {"eV_against_the_top_on_the_structures_mesh": 0.0, "parting_Ni1–N27_Å": 2.97, "bonded": "Ni to 3 Ni; N to 1 Ni (×4); C to 1 Ni"}, "after": {"eV_against_the_top_on_the_structures_mesh": -0.02, "parting_Ni1–N27_Å": 3.5, "bonded": "Ni to 3 Ni; N to 1 Ni (×4); C to 1 Ni"}}, "at_the_top": {"bonds_to_the_slab_Å": {"Ni1–Ni(s)": [2.27, 2.52, 2.57], "N6–Ni(s)": [1.92], "C7–Ni(s)": [2.04], "N12–Ni(s)": [1.93], "N21–Ni(s)": [1.92], "N27–Ni(s)": [1.94]}, "own_bonds_Å": {"Ni1–N6": 1.97, "C2–N6": 1.46, "N6–C7": 1.44, "C7–C8": 1.51, "Ni1–N12": 1.97, "C7–N12": 1.44, "N12–C13": 1.46, "C17–N21": 1.46, "N21–C22": 1.33, "C22–C23": 1.51, "C22–N27": 1.35, "N27–C28": 1.47}, "bader_charge_e": -0.58, "bader_charges_e": {"Ni1": 0.47, "C2": 0.32, "N6": -0.97, "C7": 0.54, "C8": 0.02, "N12": -0.98, "C13": 0.32, "C17": 0.33, "N21": -1.09, "C22": 0.99, "C23": 0.01, "N27": -1.08, "C28": 0.32}, "work_function_eV": {"clean": 5.34, "with_it": 3.63}, "d_band_centre_of_the_bonded_atoms_when_clean_eV": -1.46, "moment_of_the_cell_μB": {"clean": 64.57, "with_it": 63.8}, "largest_move_of_a_slab_atom_Å": 0.19, "wavenumbers_cm-1": "51i 53 59 59 78 92 96 100 148 161 163 169 187 192 223 236 240 246 250 250 259 266 299 311 330 344 348 360 432 506 523 528 531 536 612 711 803 831 954 985 998 1003 1019 1063 1063 1065 1077 1080 1092 1104 1117 1122 1136 1169 1222 1339 1344 1354 1369 1377 1380 1395 1403 1405 1406 1416 1416 1419 1420 1427 1430 1434 1437 1457 1477 2857 2865 2868 2874 2883 2916 2925 2928 2931 2945 2947 2949 3002 3004 3007 3025 3036 3058", "structure_Å": "Ni1 0.00 0.00 1.93; C2 -2.34 1.83 2.85; H3 -2.82 2.80 2.60; H4 -3.08 1.04 2.67; H5 -2.05 1.83 3.91; N6 -1.17 1.58 2.00; C7 -0.06 2.49 2.05; C8 -0.08 3.61 3.07; H9 -0.98 4.22 2.96; H10 -0.06 3.20 4.10; H11 0.79 4.27 2.94; N12 1.09 1.63 1.98; C13 2.26 1.95 2.81; H14 2.70 2.93 2.55; H15 1.99 1.94 3.88; H16 3.03 1.18 2.63; C17 -2.52 -3.39 2.83; H18 -2.59 -2.73 3.71; H19 -3.39 -3.16 2.18; H20 -2.64 -4.44 3.16; N21 -1.29 -3.19 2.08; C22 -0.14 -3.10 2.75; C23 -0.11 -3.36 4.24; H24 -0.21 -2.43 4.81; H25 -0.92 -4.03 4.54; H26 0.84 -3.83 4.53; N27 1.00 -2.79 2.10; C28 2.23 -2.70 2.87; H29 2.62 -3.70 3.16; H30 2.11 -2.08 3.78; H31 3.01 -2.23 2.25; Ni(s) -0.09 -1.00 -0.11; Ni(s) -1.39 1.19 0.13; Ni(s) 1.26 1.21 0.11; Ni(s) -0.08 3.30 0.18; Ni(s) -1.35 -3.12 0.16; Ni(s) 1.16 -3.09 0.19"}}, "notes": ["Whatever has over nine atoms other than H is in a wider cell than the rest. Each energy is taken against its own cell's clean slab.", "In RPBE the reactant lies above the free molecule at this structure, so that method's rates here mean little."], "run_times": ["a search for a fragment's poses with the learned potential PET-MAD (131 atoms): 3,185 s on 16 vCPUs (AMD EPYC).", "a search for a step's saddles with the learned potential PET-MAD (131 atoms): 4,784 s on 16 vCPUs (Intel Xeon).", "rev-vdW-DF2 search for a saddle and its ends in our DFT code, with the learned potential PET-MAD choosing the steps (131 atoms): 2,895 s on 16 vCPUs (AMD EPYC).", "rev-vdW-DF2 relaxation of a slab in our DFT code (100 atoms): 535 s on 16 vCPUs (Intel Xeon).", "rev-vdW-DF2 single point on a slab in our DFT code, with a search for lower electronic states, 3 runs (100 to 131 atoms): 339 to 577 s each on 16 vCPUs (AMD EPYC, Intel Xeon).", "r²SCAN+rVV10 single point on a slab in our DFT code, with a search for lower electronic states, 2 runs (100 to 131 atoms): 732 to 1,050 s each on 16 vCPUs (AMD EPYC, Intel Xeon).", "optB88-vdW single point on a slab in our DFT code, with a search for lower electronic states, 2 runs (100 to 131 atoms): 526 to 530 s each on 16 vCPUs (Intel Xeon).", "RPBE single point on a slab in our DFT code, with a search for lower electronic states, 2 runs (100 to 131 atoms): 389 to 577 s each on 16 vCPUs (AMD EPYC, Intel Xeon).", "searches for saddles and their ends with a learned potential, and not DFT (131 atoms): 32 s on one shared H100.", "rev-vdW-DF2 force constants of an adsorbate by finite differences in our DFT code, 6 runs (131 atoms): 1,505 to 2,922 s each on 16 vCPUs (AMD EPYC, Intel Xeon)."]}